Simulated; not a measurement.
{"formula": "SrCo2As2", "space_group": "I4/mmm", "property": "relaxed structure and formation energy", "method": {"name": "r²SCAN", "program": "dft", "known_error": "On magnetic metals in our tests, it missed measured formation enthalpies by 0.08 eV per atom and volumes by 2% on average. Its competing phases and elements may have used any of our builds. Put on one zero, their energies agreed within 0.13 meV per atom in nine of ten, but about one magnetic run in fifty ended in another state."}, "notes": ["A learned potential took the relaxation's first steps, and DFT finished it. No distortion of lower symmetry was looked for, except any that an order of spins or orbitals brings, so the crystal may be unstable against one.", "The hull is built from a list of measured and predicted phases of these elements, in the same method. Most of those were relaxed by a learned potential and then loosely by DFT, which in a few left the potential's cell as it was.", "In our tests the cohesive energies of 22 transition metals missed by 0.4 eV per atom on average, and a compound carries its elements' errors in proportion.", "The states at the Fermi level are averaged over about 0.1 eV.", "Our list of phases has no other structure of this formula, so none was compared.", "r²SCAN puts the magnetic metals Cr, Fe and Co too low in energy beside many of their compounds, so one that has been made can seem unstable, most of all where that element is among its competing phases. In our tests, the formation energies of CoSb, Co₂P, Zr₂Co, HfCo₂, FeGe, FeSi and Cr₃Si lay about 0.1 to 0.2 eV per atom above measured ones, but those of Pt's alloys with Cr or Fe (CrPt₃, FePt, FePt₃ and Fe₃Pt) lay about as far below.", "r²SCAN can give a metal moments that are too large, or that the real one lacks, and can choose the wrong order."], "caution": "Some of these results are doubtful; see the notes after them.", "structure": {"cell": {"a": 3.934, "c": 11.779}, "sites": [["Sr", "2a", 0, 0, 0], ["Co", "4d", 0, 0.5, 0.25], ["As", "4e", 0, 0, 0.3543]], "relaxed_in": "r²SCAN", "before_relaxation": {"source": "a calculated one from the Materials Project", "space_group": "I4/mmm", "cell": {"a": 3.982, "c": 11.449}, "sites": [["Sr", "2a", 0, 0, 0], ["Co", "4d", 0, 0.5, 0.25], ["As", "4e", 0, 0, 0.3514]]}}, "values": {"formation_energy_eV_per_atom": -0.608, "energy_above_hull_meV_per_atom": 0, "cohesive_energy_eV_per_atom": 4.01, "band_gap_eV": 0.0, "states_at_fermi_level_per_eV_per_atom": 0.51, "unenhanced_sommerfeld_coefficient_mJ_per_K2_per_mol_of_atoms": 1.21, "density_g_per_cm3": 6.47, "volume_Å3_per_atom": 18.23, "magnetic_order": "antiferromagnetic", "kind_of_order_is_decided_in_this_method": true, "net_moment_μB_per_formula_unit": 0.0, "dimensions_of_bonding": 3, "is_polar": false, "nearest_neighbours_Å": {"Co–As": 2.32, "Sr–As": 3.27}, "neighbours": {"Sr": "8 As at 3.27 Å [SrAs₈ cube]", "Co": "4 As at 2.32 Å and 4 Co at 2.78 Å [CoAs₄ tetrahedron, angles 106 to 116°]", "As": "4 Co at 2.32 Å and 4 Sr at 3.27 Å"}, "shortest_distances_of_other_pairs_Å": {"Sr–Co": 3.54, "Sr–Sr": 3.93}, "lowest_mixture_of_other_formulas": [{"formula": "SrAs", "space_group": "P-62m", "share_of_atoms": 0.4, "formation_energy_eV_per_atom": -1.291, "structure_is_from": "the Materials Project"}, {"formula": "CoAs2", "space_group": "P2_1/c", "share_of_atoms": 0.3, "formation_energy_eV_per_atom": -0.277, "structure_is_from": "the Materials Project"}, {"formula": "Co", "share_of_atoms": 0.3}], "energy_above_that_mixture_meV_per_atom": -9}, "measured": ["Measurements find no magnetic order, down to 0.05 K, by nuclear magnetic resonance, on a single crystal (Li et al., arXiv:1907.08718, 2019).", "The measured pressure of the first change of structure is about 6.8 GPa, the onset of a change to a collapsed tetragonal phase, at room temperature, by x-ray diffraction, on a powder (Jayasekara et al., arXiv:1510.00749, 2015).", "The measured heat capacity is about 25 J/(K·mol of atoms), at 300 K, by relaxation calorimetry (Sangeetha et al., arXiv:1907.08238, 2019)."], "notes_on_the_results": {"notes": ["Through its 8 As, Sr shares faces with 4 Sr, edges with 4 Sr and 8 Co, and corners with 16 Co. Through its 4 As, Co shares edges with 4 Sr and 4 Co, and corners with 8 Sr and 4 Co (Co–As–Co 116°).", "The formation energy is relative to fcc Sr (ferromagnetic in r²SCAN, unlike the real metal; the moments lower that metal by about 8 meV per Sr atom), ferromagnetic fcc Co (lower in r²SCAN than its usual form) and black As (not its usual form).", "The relaxed crystal is itself among the listed phases, one from the Materials Project, and the Materials Project or the COD lists a sample in its space group.", "In its magnetic order, a distortion strains the crystal by up to 1.5%, which is averaged out in the structure that is given."]}, "run_times": {"relaxation_and_ground_state": ["r²SCAN single point, 10 runs: from 7 s (5 atoms, 512 k-points, light settings) to 22 s (5 atoms, 1,200 k-points, spin-polarised) on 4 vCPUs (AMD EPYC), summing to 2.7 min.", "r²SCAN single point, 6 runs (spin-polarised): from 8 s (10 atoms, 288 k-points, light settings) to 31 s (10 atoms, 256 k-points, light settings) on 16 vCPUs (AMD EPYC), summing to 87 s.", "r²SCAN relaxation (5 atoms, 400 k-points, spin-polarised, 6 steps): 21 s on 4 vCPUs (AMD EPYC).", "r²SCAN relaxation (10 atoms, 200 k-points, spin-polarised, 6 steps): 14 s on 16 vCPUs (AMD EPYC).", "r²SCAN single point (5 atoms, 512 k-points, spin-polarised, light settings): 37 s on 4 vCPUs (AMD EPYC).", "r²SCAN single point with band energies (10 atoms, 600 k-points, bands at 207 k-points, spin-polarised): 25 s on 16 vCPUs (AMD EPYC).", "Together these used 48 vCPU-minutes."]}}